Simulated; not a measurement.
{"formula": "Mn2CuAu9", "space_group": "P4/mmm", "property": "Mössbauer parameters", "of": {"nucleus": "197Au"}, "method": {"name": "r²SCAN", "program": "dft", "known_error": "Those of linear gold(I) were 11 to 38% too small, and those of square-planar gold(III) up to 1.9 mm/s off, most of all where the measured one is near zero. These runs use the DFT code's usual PAW data, as the ground state did."}, "notes": ["The hyperfine field rests on the calculated magnetic order, leaves out its orbital and dipolar parts, which can be as large, and isn't given as a value. It has hardly been tested at this nucleus, and may be several times off.", "Spin–orbit coupling is left out, which can move the gradients at and beside Au. In our tests it moved some heavy elements' by next to nothing, and Bi's in Bi₂Se₃ by over half.", "The gradients are those of the magnetic state, whose order, uneven filling of the orbitals or slight distortion can give a site a gradient or an asymmetry that the structure's symmetry forbids.", "A range runs over a site's atoms, which the magnetic state makes differ.", "The remaining notes are on the crystal's structure and ground state.", "r²SCAN can give a metal moments that are too large, or that the real one lacks, and can choose the wrong order."], "caution": "Some of these results are doubtful; see the notes after them.", "values": {"sites": {"Au1": {"isomer_shift_mm_per_s": null, "quadrupole_splitting_mm_per_s": -0.47, "Vzz_1e21_V_per_m2": -4.43, "asymmetry": 0, "Vzz_axis": "along c", "contact_hyperfine_field_T": null}, "Au2": {"isomer_shift_mm_per_s": null, "quadrupole_splitting_mm_per_s": {"from": -0.63, "to": -0.54}, "Vzz_1e21_V_per_m2": {"from": -5.93, "to": -5.04}, "asymmetry": {"from": 0.06, "to": 0.16}, "Vzz_axis": "at right angles to c", "contact_hyperfine_field_T": null}, "Au3": {"isomer_shift_mm_per_s": null, "quadrupole_splitting_mm_per_s": -0.6, "Vzz_1e21_V_per_m2": -5.6, "asymmetry": 0.21, "Vzz_axis": "along c", "contact_hyperfine_field_T": null}, "Au4": {"isomer_shift_mm_per_s": null, "quadrupole_splitting_mm_per_s": {"from": -0.63, "to": -0.59}, "Vzz_1e21_V_per_m2": {"from": -5.91, "to": -5.56}, "asymmetry": {"from": 0.04, "to": 0.12}, "Vzz_axis": "at right angles to c", "contact_hyperfine_field_T": null}}}, "structure": {"cell": {"a": 4.071, "c": 12.123}, "sites": [["Mn", "2g", 0, 0, 0.3297], ["Cu", "1a", 0, 0, 0], ["Au", "1c", 0.5, 0.5, 0], ["Au", "2e", 0, 0.5, 0.5], ["Au", "2h", 0.5, 0.5, 0.3311], ["Au", "4i", 0, 0.5, 0.1628]], "relaxed_in": "r²SCAN", "starting_structure": "a calculated one from the Alexandria database"}, "ground_state": {"method": "r²SCAN", "program": "dft", "energy_above_hull_meV_per_atom": 39, "magnetic_order": "antiferromagnetic"}, "notes_on_the_results": {"notes": ["The parameters are for atoms at rest. Velocities are for the γ ray of 77.3 keV. The splitting has the sign of eQVzz, for the ground level's tabulated quadrupole moment Q of +547 mb (Stone, IAEA, INDC(NDS)-0833, 2021). A site's number counts its element's sites in the structure's order.", "At Au1 the isomer shift comes out as +0.20 mm/s.", "At Au1, a coarser mesh of k-points changes the quadrupole splitting by 0.06 mm/s.", "At Au1 the calculation gives a contact hyperfine field of zero.", "At Au2 the isomer shift comes out as +1.03 mm/s.", "At Au2 the calculation gives a contact hyperfine field of size 0.0 to 78.1 T.", "At Au3 the isomer shift comes out as +1.04 mm/s.", "At Au3 the calculation gives a contact hyperfine field of zero.", "At Au4 the isomer shift comes out as +0.60 to +0.67 mm/s.", "At Au4 the calculation gives a contact hyperfine field of size 0.0 to 41.8 T.", "By Löwdin's projections in the DFT code, Au2's d orbitals hold 9.74 electrons, and dxy + dx²−y² − (dxz + dyz)/2 − dz² is 0.00, with z along the axis of Vzz; Au3's d orbitals hold 9.74 electrons, and dxy + dx²−y² − (dxz + dyz)/2 − dz² is 0.00, with z along the axis of Vzz; Au4's d orbitals hold 9.75 electrons, and dxy + dx²−y² − (dxz + dyz)/2 − dz² is 0.00, with z along the axis of Vzz. These counts move charge from anions to cations, so they compare only between sites with like neighbours, and to about 0.03 electron. A positive imbalance makes Vzz more positive, but uneven p orbitals, which aren't counted, often outweigh it.", "The isomer shift is against a source in Pt, from the density at the nucleus by a straight line that is fitted to the measured shifts of 12 sites. It misses those by nearly a fifth of their range, so the shift isn't given as a value.", "The remaining notes are on the crystal's structure and ground state.", "In its magnetic order, a distortion strains the crystal by up to 0.2%, which is averaged out in the structure that is given."]}, "run_times": {"this_property": ["r²SCAN single point with electric field gradients (24 atoms, 480 k-points, spin-polarised): 5.8 min on 16 vCPUs (Intel Xeon).", "r²SCAN single point with electric field gradients on a coarser k-mesh as a check (24 atoms, 216 k-points, spin-polarised): 2.0 min on 16 vCPUs (Intel Xeon).", "r²SCAN single point (24 atoms, 216 k-points, spin-polarised): 75 s on 16 vCPUs (AMD EPYC).", "Together these used 2.4 vCPU-hours."]}}